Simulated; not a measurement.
{"formula": "CrV2Se4S2", "space_group": "P3m1", "property": "Bader charges", "method": {"name": "r²SCAN+rVV10, with Bader's analysis of the density", "program": "our DFT code", "known_error": "In our tests on over 100 crystals, our DFT code's and VASP's mean charges of an element differed by 0.01 e in the median, and by about 0.3 e at most, in perchlorates, where our DFT code's match a calculation with all the electrons."}, "notes": ["A Bader charge is not an oxidation state: in a salt it's usually smaller, and in an alloy it also counts how the atoms share the space.", "Our own script averages the atoms' charges, and gives any maximum of the density on a bond between two like atoms of a non-metal or metalloid to those atoms.", "Electrons between the atoms, as in an electride, count as an atom's unless the density has a maximum there.", "The remaining notes are on the crystal's structure and ground state.", "Without a U, r²SCAN+rVV10 can turn an insulating sulfide or selenide with moments into a metal, as r²SCAN did GaV₄S₈ in our tests, though most such metals had no gap in HSE06 either.", "r²SCAN+rVV10 can give a metal moments that are too large, or that the real one lacks, and can choose the wrong order."], "caution": "The crystal's structure or ground state is in some doubt; see the notes after the results.", "structure": {"cell": {"a": 3.299, "c": 19.284}, "sites": [["Cr", "1a", 0, 0, 0], ["V", "1a", 0, 0, 0.3472], ["V", "1b", "1/3", "2/3", 0.6808], ["Se", "1a", 0, 0, 0.5985], ["Se", "1a", 0, 0, 0.7633], ["Se", "1b", "1/3", "2/3", 0.2647], ["Se", "1b", "1/3", "2/3", 0.4296], ["S", "1b", "1/3", "2/3", 0.0736], ["S", "1b", "1/3", "2/3", 0.9262]], "relaxed_in": "r²SCAN+rVV10", "starting_structure": "a calculated one from the Alexandria database"}, "values": {"mean_charges_e": {"Cr": 1.35, "V": 1.35, "Se": -0.67, "S": -0.69}, "mean_basin_volumes_Å3": {"Cr": 9.5, "V": 9.8, "Se": 26.0, "S": 24.4}}, "ground_state": {"method": "r²SCAN+rVV10", "program": "our DFT code", "energy_above_hull_meV_per_atom": 133, "magnetic_order": "ferrimagnetic", "kind_of_order_is_decided_in_this_method": false}, "notes_on_the_results": {"notes": ["The remaining notes are on the crystal's structure and ground state.", "The magnetic order is undecided, since the lowest states are too close to rank with confidence.", "The Cr and V ions lie on a symmetry axis and, by a rough count from the net moment, may have their d level partly filled, and no run started from a Jahn–Teller distortion that alternates from ion to ion. So r²SCAN+rVV10 could have missed a gap that needs such a distortion, or an order of the orbitals or charges."]}, "run_times": {"this_property": ["Our DFT code, r²SCAN+rVV10 single point with Bader charges (9 atoms, 450 k-points, spin-polarised): 44 s on 16 vCPUs (AMD EPYC)."]}}